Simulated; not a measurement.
{"formula": "MnRh2Te2Se2", "space_group": "C2/m", "property": "lattice thermal conductivity", "of": {"temperature_K": 300}, "method": {"name": "the phonons' Boltzmann equation with three-phonon, four-phonon and isotope scattering but none by electrons or spins, and wave-like tunnelling between branches, on forces from r²SCAN", "program": "The DFT code, phono3py 4.13 and FourPhonon 1.3, with our own scripts for the force constants", "known_error": "In our test of r²SCAN near 300 K on 44 crystals that are bonded in three dimensions, it lay typically 13% above single crystals' measured values and 50% above polycrystals', and one in ten was off by a factor of 2. None of those was a metal or a magnet, or held hydrogen."}, "notes": ["The crystal is taken as perfectly ordered, and any mixing of its elements on one kind of site, as in a solid solution, would usually lower the conductivity, and greatly if their masses differ widely.", "The conductivity is a mean over directions, for the perfect lattice as it is at 0 K, whether or not that survives to this temperature.", "The force constants were fitted to the forces in 100 randomly displaced supercells, without the long-range forces of Born charges, which need a gap.", "In r²SCAN the crystal has no gap, or one of under 0.1 eV. Heat that electrons carry, which is most of a good metal's, is left out, and so is their scattering of phonons. In our test, InAs, InSb and black phosphorus, whose calculated gaps are under 0.1 eV, came within 13% of their measured conductivities. Cu, TiC and θ-TaN came within 15% of the lattice's part in published calculations that have that scattering, but W was 4 times as high. Al was about 2 to 3.5 times as high as published even without it. TiN, HfN, TaC and NbC, which were checked for their high values, were 4 to 9 times as high as published lattice parts.", "The strongest bonds set the cubic forces' share, which says little of a loosely held atom.", "The carriers' medians are weighted by the heat that each mode carries, and that of the free path needn't be the product of the other two. These medians follow whichever modes still carry the heat, so more scattering can raise them.", "The carriers' speed along a direction is only its part that way, and the figures that name no direction are of the mean.", "Branches are counted from the lowest at each wavevector.", "The phonons' mesh has 1,530 wavevectors, and a listed mode's share of the heat is that of all its equivalent wavevectors together. The modes nearest Γ also stand for the longer waves that the mesh misses, so their shares, and those of the lowest frequencies, depend on the mesh.", "Tunnelling between branches is in the conductivity, and is left out of the shares of the heat and of the medians.", "The heat capacity and the diffusivity too are the vibrations' alone.", "The supercells' electrons are smeared by 0.2 eV, which weakens any anomaly that comes from the Fermi surface.", "Wavevectors q are in the reciprocal axes of the conventional cell.", "The values leave out spin–orbit coupling.", "The remaining notes are on the crystal's structure and ground state.", "r²SCAN can give a metal moments that are too large, or that the real one lacks, and can choose the wrong order."], "caution": "Some of these results are doubtful; see the notes after them.", "values": {"conductivity_W_per_m_K": 3.2, "conductivity_by_axis_W_per_m_K": {"a": 2.1, "b": 4.6, "c": 3.5}, "principal_conductivities_W_per_m_K": [1.5, 3.5, 4.6], "isotopically_pure_conductivity_W_per_m_K": 3.2, "conductivity_in_100_nm_grains_W_per_m_K": 2.5, "conductivity_by_axis_within_one_100_nm_grain_W_per_m_K": {"a": 1.6, "b": 3.6, "c": 2.6}, "frequency_below_which_heat_is_carried_in_100_nm_grains_cm-1": {"50%": 63, "90%": 119}, "percent_of_heat_by_the_lowest_three_branches_in_100_nm_grains": 67, "lattice_thermal_diffusivity_mm2_per_s": 1.8, "isochoric_heat_capacity_MJ_per_m3_K": 1.83, "heat_carriers": {"median_free_path_nm": 16, "median_speed_km_per_s": 2.0, "median_lifetime_ps": 7.8, "percent_of_heat_capacity_that_carries_half_the_heat": 2.2}, "heat_carriers_along_the_best_direction": {"median_speed_km_per_s": 1.6, "median_lifetime_ps": 6.8, "percent_of_heat_capacity_that_carries_half_the_heat": 2.0}, "heat_carriers_along_the_worst_direction": {"median_speed_km_per_s": 1.0, "median_lifetime_ps": 9.0, "percent_of_heat_capacity_that_carries_half_the_heat": 0.91}, "frequency_below_which_heat_is_carried_cm-1": {"50%": 52, "90%": 110}, "percent_of_heat_by_frequency_cm-1": {"0 to 20": 9, "20 to 40": 25, "40 to 60": 22, "60 to 80": 19, "80 to 100": 11, "100 to 120": 5, "120 to 140": 2, "140 to 160": 2, "over 160": 4}, "percent_of_heat_by_branch": {"1": 18, "2": 26, "3": 29, "4": 9, "5": 5, "6": 2, "7 to 21": 10}, "modes_that_carry_the_most_heat": [{"branch": 3, "at": "q = (0, 1/17, 0)", "equivalent_wavevectors": 2, "frequency_cm-1": 22, "speed_km_per_s": 4.2, "lifetime_ps": 78, "percent_of_heat": 2.7}, {"branch": 3, "at": "q = (0, 1/17, 1/9)", "equivalent_wavevectors": 4, "frequency_cm-1": 33, "speed_km_per_s": 4.1, "lifetime_ps": 26, "percent_of_heat": 1.6}, {"branch": 3, "at": "q = (1/5, 1/17, −1/9)", "equivalent_wavevectors": 4, "frequency_cm-1": 32, "speed_km_per_s": 4.0, "lifetime_ps": 26, "percent_of_heat": 1.5}, {"branch": 3, "at": "q = (1/5, 0, −1/9)", "equivalent_wavevectors": 2, "frequency_cm-1": 27, "speed_km_per_s": 4.3, "lifetime_ps": 33, "percent_of_heat": 1.4}, {"branch": 3, "at": "q = (1/5, 0, 0)", "equivalent_wavevectors": 2, "frequency_cm-1": 18, "speed_km_per_s": 3.1, "lifetime_ps": 52, "percent_of_heat": 1.1}, {"branch": 3, "at": "q = (0, 0, 1/9)", "equivalent_wavevectors": 2, "frequency_cm-1": 24, "speed_km_per_s": 4.0, "lifetime_ps": 29, "percent_of_heat": 1.0}, {"branch": 2, "at": "q = (0, 1/17, 1/9)", "equivalent_wavevectors": 4, "frequency_cm-1": 18, "speed_km_per_s": 2.5, "lifetime_ps": 45, "percent_of_heat": 1.0}, {"branch": 2, "at": "q = (1/5, 1/17, −1/9)", "equivalent_wavevectors": 4, "frequency_cm-1": 20, "speed_km_per_s": 2.5, "lifetime_ps": 41, "percent_of_heat": 1.0}], "heat_capacity_weighted_anharmonic_linewidth_percent_of_frequency": 1.8, "cubic_forces_at_classical_thermal_displacements_percent_of_harmonic": 19, "four_phonon_percent_of_heat_carrying_phonons_scattering": 6, "tunnelling_percent_of_conductivity": 4}, "structure": {"cell": {"a": 12.92, "b": 3.854, "c": 6.927, "beta": 118.65}, "sites": [["Mn", "2a", 0, 0, 0], ["Rh", "4i", 0.248, 0, 0.2476], ["Te", "4i", 0.1355, 0, 0.4819], ["Se", "4i", 0.3663, 0, 0.0315]], "relaxed_in": "r²SCAN", "starting_structure": "a calculated one from the Open Quantum Materials Database"}, "ground_state": {"method": "r²SCAN", "program": "dft", "energy_above_hull_meV_per_atom": 46, "magnetic_order": "antiferromagnetic"}, "notes_on_the_results": {"notes": ["The direction of the lowest principal value lies 6° from the normal to b and c.", "The forces are those of the antiferromagnetic state that was calculated, at 0 K. Its spins then have less symmetry than the crystal, so the fit averages the force constants over their domains, and misses the harmonic forces by 1.4%. Heat that the spins carry is left out, and so is their scattering of phonons. That scattering would lower the lattice's part, above all where the spins are disordered.", "The conductivity would be 7% higher without four-phonon scattering, and 1% lower in the relaxation-time approximation.", "Our own correction for the longest sound waves, which phono3py's mesh samples poorly, gives 8% of the conductivity.", "The grains' walls are taken to scatter every phonon. The conductivity in grains includes 0.14 W/(m K) of tunnelling, which was calculated again with the walls' scattering added to the modes' widths. The values by axis within one grain include tunnelling.", "Tunnelling isn't calculated again for the mean values without four-phonon scattering and with one isotope of each element, but is held at 0.14 W/(m K).", "By the fitted force constants, the lowest optical mode at Γ is 78 cm⁻¹, with 39% of its kinetic energy on Te, 34% on Rh and 27% on Se; and the lowest mode of the waves that double the cell, at the zone-boundary point q = (1, 0, 0), is 37 cm⁻¹, moving the atoms mostly along b, with 49% of its kinetic energy on Te, 39% on Rh and 12% on Se. Under 40 cm⁻¹ the fit can be off by tens of cm⁻¹, and can hide a weak instability. A mode can be low because its atoms are heavy, so these shares needn't show which atom is held most loosely.", "A separate calculation of its harmonic spectrum, by frozen waves, found no imaginary mode at its own wavevectors.", "The remaining notes are on the crystal's structure and ground state.", "The ground state's bands, in r²SCAN, touch or overlap only slightly, and that functional can close a real gap."]}, "run_times": {"this_property": ["Drawing of randomly displaced supercells: 1 s on 4 vCPUs (AMD EPYC).", "r²SCAN single point, 104 runs (spin-polarised): from 47 s (42 atoms, 18 k-points) to 3.5 min (70 atoms, 36 k-points) on 16 vCPUs (AMD EPYC), summing to 3.2 h.", "phono3py and FourPhonon, phonon Boltzmann transport with three-phonon scattering and randomly sampled four-phonon processes, after a fit of force constants to given forces (7 atoms, 1,530 three-phonon q-points): 6.5 min on 16 vCPUs (AMD EPYC).", "Together these used 53 vCPU-hours."]}}